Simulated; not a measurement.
{"formula": "ZnGeAsP", "space_group": "I2_12_12_1", "property": "refractive index and optical absorption", "method": {"name": "r²SCAN by independent particles, moved to HSE06's gap, without excitons, local fields, phonons or spin–orbit coupling", "program": "dft", "known_error": "In our tests on 54 crystals with direct gaps over 1.2 eV, it missed the refractive index measured below the gap by 3% on average, while Abbe numbers were about a quarter too high, and absorption near the edge was often only half the measured."}, "notes": ["The onsets share the error of HSE06's gap. In our tests on 150 semiconductors to which it gave 1 to 4 eV, HSE06 missed the measured gap by 0.3 eV on average, and was up to about 1 eV too narrow in ionic ones.", "The remaining notes are on the crystal's structure and ground state.", "The gap in r²SCAN is typically 20 to 30% too narrow, by our tests."], "caution": "Some of these results are doubtful; see the notes after them.", "values": {"refractive_index_at_long_wavelengths": 3.29, "electronic_permittivity": 10.8, "refractive_index_at_589_nm": 3.94, "refractive_index_at_589_nm_by_polarisation": {"along a": 3.94, "along b": 3.92, "along c": 3.98}, "birefringence_at_long_wavelengths": 0.038, "birefringence_at_589_nm": 0.056, "abbe_number": null, "onset_of_direct_absorption_at_1_per_μm_eV": 1.77, "onset_above_band_gap_eV": 0.11, "onset_of_direct_absorption_at_10_per_μm_eV": 2.47, "direct_absorption_at_589_nm_per_μm": 3.6, "efficiency_of_an_ideal_solar_cell_0.5_μm_thick_by_direct_absorption_percent": 25.3}, "structure": {"cell": {"a": 5.535, "b": 5.574, "c": 10.973}, "sites": [["Zn", "4c", 0, 0.25, 0.1167], ["Ge", "4c", 0, 0.25, 0.6223], ["As", "4a", 0.7532, 0, 0.25], ["P", "4b", 0.25, 0.9919, 0]], "relaxed_in": "r²SCAN", "starting_structure": "a calculated one from the Materials Project"}, "ground_state": {"method": "r²SCAN", "program": "dft", "energy_above_hull_meV_per_atom": 7, "magnetic_order": "none"}, "notes_on_the_results": {"notes": ["Every transition is moved up by 0.46 eV, which makes the least direct gap 1.69 eV, as in HSE06. The band gap in HSE06 is 1.65 eV, and without phonons nothing is absorbed between the two.", "The transition across r²SCAN's least direct gap, at Γ, is allowed: its Kane energy 2|p|²/m is 4.8 eV, as a mean over polarisations (0.00 along a, 0.00 along b and 14 along c). Another strong transition lies only 0.05 eV higher, and isn't counted.", "The polarisations' onsets lie close together: their spread, from where one reaches 1 per μm to where all do, is 0.08 eV.", "Up to 9 eV, the mean ε₂, smoothed, has peaks of 14 at 2.8 eV and 17 at 4.6 eV.", "Light of 589 nm lies above the direct gap, so the index there is the real part of a complex one, which we haven't tested and which can change fast with the wavelength. The mean index rises by 0.9220 from 656 to 486 nm, for an Abbe number of 3.2, which doesn't count, since the crystal absorbs at or near those wavelengths.", "Sunlight (AM1.5G) offers 24.0 mA/cm² above the band gap of 1.65 eV, of which a film 500 nm thick on a mirror, with no reflection at its front, absorbs 20.3. With only the radiative loss of a perfect absorber with that gap, a film's efficiency would be 25.3%."]}, "run_times": {"this_property": ["HSE06 single point with band energies (8 atoms, 5×5×5 k-mesh, bands at 4 k-points): 1.7 min on 16 vCPUs (AMD EPYC).", "r²SCAN single point with independent-particle optics, 2 runs (8 atoms, 96 k-points): 20 s (1 k-point for the optics, 12 empty bands) and 3.5 min (33 empty bands) on 4 vCPUs (Intel Xeon).", "Together these used 42 vCPU-minutes."]}}